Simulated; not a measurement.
{"formula": "PdCu7", "space_group": "Fm-3m", "property": "relaxed structure and formation energy", "method": {"name": "r²SCAN", "program": "dft", "known_error": "On alloys and other crystals with few anions or none in our tests, it missed measured formation enthalpies by 0.05 eV per atom and volumes by 1.5% on average. Its competing phases and elements may have used any of our builds. Put on one zero, their energies agreed within 0.13 meV per atom in nine of ten, but about one magnetic run in fifty ended in another state."}, "notes": ["A learned potential took the relaxation's first steps, and DFT finished it. No distortion of lower symmetry was looked for, except any that an order of spins or orbitals brings, so the crystal may be unstable against one.", "The hull is built from a list of measured and predicted phases of these elements, in the same method. Most of those were relaxed by a learned potential and then loosely by DFT, which in a few left the potential's cell as it was.", "In our tests the cohesive energies of 22 transition metals missed by 0.4 eV per atom on average, and a compound carries its elements' errors in proportion.", "The states at the Fermi level are averaged over about 0.1 eV.", "A label such as Cu1 counts that element's sites, in the structure's order.", "The formation energy is relative to fcc Pd (ferromagnetic in r²SCAN, unlike the real metal; the moments lower that metal by about 10 meV per Pd atom) and fcc Cu.", "Our list of phases has no other structure of this formula, so none was compared."], "structure": {"cell": {"a": 7.259}, "sites": [["Pd", "4a", 0, 0, 0], ["Cu", "4b", 0.5, 0.5, 0.5], ["Cu", "24d", 0, 0.25, 0.25]], "relaxed_in": "r²SCAN", "before_relaxation": {"source": "a calculated one from the Alexandria database", "space_group": "Fm-3m", "cell": {"a": 7.356}, "sites": [["Pd", "4a", 0, 0, 0], ["Cu", "4b", 0.5, 0.5, 0.5], ["Cu", "24d", 0, 0.25, 0.25]]}}, "values": {"formation_energy_eV_per_atom": -0.045, "energy_above_hull_meV_per_atom": 6, "cohesive_energy_eV_per_atom": 3.97, "band_gap_eV": 0.0, "states_at_fermi_level_per_eV_per_atom": 0.26, "unenhanced_sommerfeld_coefficient_mJ_per_K2_per_mol_of_atoms": 0.6, "density_g_per_cm3": 9.57, "volume_Å3_per_atom": 11.96, "magnetic_order": "none", "dimensions_of_bonding": 3, "is_polar": false, "nearest_neighbours_Å": {"Cu–Cu": 2.57, "Pd–Cu": 2.57}, "neighbours": {"Pd": "12 Cu at 2.57 Å [cuboctahedron]", "Cu1": "12 Cu at 2.57 Å [cuboctahedron]", "Cu2": "2 Pd at 2.57 Å and 10 Cu at 2.57 Å [cuboctahedron]"}, "lowest_mixture_of_other_formulas": [{"formula": "PdCu3", "space_group": "P4/mmm", "share_of_atoms": 0.5, "formation_energy_eV_per_atom": -0.102, "structure_is_from": "the Materials Project"}, {"formula": "Cu", "share_of_atoms": 0.5}], "energy_above_that_mixture_meV_per_atom": 6}, "notes_on_the_results": {"notes": ["The relaxed crystal is itself among the listed phases, one from Alexandria.", "No lower state came from starting with parallel spins."]}, "run_times": {"relaxation_and_ground_state": ["The learned potential PET-MAD, first guess at the structure, which DFT may not use (8 atoms): 18 s on 4 vCPUs (Intel Xeon).", "r²SCAN single point, 5 runs (8 atoms): from 3 s (7×7×7 k-mesh, light settings) to 5 s (7×7×7 k-mesh, spin-polarised, light settings) on 4 vCPUs, summing to 22 s.", "r²SCAN relaxation (8 atoms, 432 k-points, 5 steps): 16 s on 4 vCPUs (Intel Xeon).", "r²SCAN single point with band energies (8 atoms, 8×8×8 k-mesh, bands at 96 k-points): 27 s on 4 vCPUs (Intel Xeon Platinum 8223CL).", "Together these used 5.5 vCPU-minutes."]}}